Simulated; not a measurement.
{"formula": "ScVO4", "space_group": "Cmcm", "property": "point defect", "of": {"defect": "Si on V's site"}, "method": {"name": "HSE06 supercell at one k-point, with the atoms held where r²SCAN left them after a search in PBEsol, and corrected for its size", "program": "VASP 6.6.1, with our DFT code for the band gap and the permittivities, and pydefect 0.10.1 for the correction"}, "notes": ["Charges from +1 to −1 were calculated, in a supercell of 72 atoms whose images lie 9.5 Å apart. There, at one mean-value k-point, away from Γ, VASP relaxed eleven defect structures with PBEsol, and then, with r²SCAN, the best at each charge that the defect held. A relaxation stops, often at its first step in the second functional, once it is predicted to gain under 4 meV more in the first or 8 meV in the second, and that gain is counted. One that runs out of steps may have up to 50 meV left. The size correction (after Kumagai and Oba) uses a static permittivity of 12.6 to 14.8 by axis.", "Each charge's spin was chosen at a k-point that splits degenerate levels, and in PBEsol unless another came close there, so a higher one may be the true one. Only the nearest neighbours are listed, so longer bonds may be left out.", "In such a compound of V, HSE06's gap may be too wide as well as too narrow, and the levels' depths err with it.", "The remaining notes are on the crystal's structure and ground state.", "In our tests on thirteen oxides of pentavalent V, the gap in r²SCAN was from 13% narrower than the measured one to 30% wider, and more often wider."], "caution": "Some of these results are doubtful; see the notes after them.", "structure": {"cell": {"a": 5.682, "b": 8.43, "c": 6.518}, "sites": [["Sc", "4a", 0, 0, 0], ["V", "4c", 0, 0.3599, 0.25], ["O", "8f", 0, 0.2449, 0.0433], ["O", "8g", 0.24, 0.9752, 0.25]], "relaxed_in": "r²SCAN", "starting_structure": "a calculated one from the Open Quantum Materials Database"}, "values": {"host_band_gap_eV": 4.63, "stable_charges": null, "transition_levels": [{"charges": "+1/0", "above_valence_band_eV": null, "below_conduction_band_eV": null}, {"charges": "0/-1", "above_valence_band_eV": 1.42, "below_conduction_band_eV": 3.21}]}, "ground_state": {"method": "r²SCAN", "program": "our DFT code", "energy_above_hull_meV_per_atom": 13, "magnetic_order": "none"}, "notes_on_the_results": {"notes": ["VASP then ran HSE06 on three of the defect's structures and on the perfect cell, with the atoms held. Those are the states that were stable in r²SCAN or might become so, and the hybrid hasn't tested any other charge. The valence-band top is the perfect cell's highest level, moved by r²SCAN's step from its k-point to the true top, and the gap of 4.6 eV is HSE06's by our DFT code.", "The study in r²SCAN has these doubts. At a charge of +1, but for the move of the valence-band top to HSE06's, holes are bound hardly more deeply than in the perfect crystal, if at all, and may lie on the host. So that charge isn't counted. Whether a charge more positive than 0 is stable isn't known, since that turns on an energy that this method can't give. The hybrid ran only on its structures, so a level beside a charge of +1 isn't settled here either.", "As the Fermi level rises through the gap, the defect's charge seems to go from +1 to 0, then −1. (+1/0) isn't settled, and came out 0.72 eV above the valence-band top and 3.91 eV below the conduction-band bottom. (0/−1) lies 1.42 eV above the valence-band top and 3.21 eV below the conduction-band bottom.", "Counting from the valence-band top, the study from r²SCAN's energies, in the same gap, has (+1/0) at 0.78 eV; (0/−1) at 1.39 eV. Not all of that study's levels are settled.", "At a charge of −1, it has 4 O at 1.61 to 1.67 Å, where V had 4 O at 1.66 to 1.77 Å. At a charge of 0, with one unpaired electron and 93% of the atoms' spin on two O, it has 4 O at 1.63 Å, where V had 4 O at 1.66 to 1.77 Å. At a charge of +1, with two unpaired electrons and 76% of the atoms' spin on two O, it has 4 O at 1.60 to 1.67 Å, where V had 4 O at 1.66 to 1.77 Å.", "At a charge of +1, HSE06 leaves a force of 1.0 eV/Å, net of any in the perfect cell, on an atom, so that state might gain up to some tenths of an eV by relaxing.", "In r²SCAN another spin lay about as low at a charge of +1. The hybrid wasn't run with that spin, so such a charge may be more stable than it seems here.", "The remaining notes are on the crystal's structure and ground state.", "The crystal lies 13 meV per atom above another structure of this formula, a measured one (COD 4501809) in space group I4_1/amd."], "on_the_method": {"known_error": "Only two deep acceptors' levels were checked, which were 0.06 and 0.13 eV deeper than measured."}}, "run_times": {"this_property": ["Our DFT code, r²SCAN single point (12 atoms, 60 k-points): 7 s on 4 vCPUs (AMD EPYC).", "Our DFT code, HSE06 single point with band energies (12 atoms, 45 k-points, bands at 5 k-points): 53 s on 16 vCPUs (AMD EPYC).", "Our DFT code, r²SCAN single point with band energies (12 atoms, 180 k-points, bands at 4 k-points): 8 s on 4 vCPUs (AMD EPYC).", "Our DFT code, r²SCAN DFPT Γ-point phonons, permittivity and Born charges with their ground state (12 atoms, 60 k-points, further k-points of its own for the field's response): 19 s on 16 vCPUs (AMD EPYC).", "pydefect, finite-size charge corrections, 13 runs: 2 to 4 s each on 4 vCPUs, summing to 35 s.", "Its runs, timed or not, include those on the perfect crystal, and the semilocal search for the defect's structures."]}}